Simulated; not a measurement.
{"formula": "In4AsP3", "space_group": "Amm2", "property": "Raman spectrum", "method": {"name": "harmonic modes at Γ, from force constants by displacements in r²SCAN+rVV10, and Born charges and Raman tensors by perturbation theory in r²SCAN, with Placzek's formula for a powder's areas at 532 nm and 300 K, off resonance", "program": "The DFT code, with our own scripts for the modes, their symmetries and their areas", "known_error": "In our tests on 40 insulators, half of 110 measured Raman lines were met within 1.4%, and nine in ten within 7%; the line of largest area was the one that is measured strongest in 8 of 10 crystals (whose spectra we took from memory), and no efficiency was set against a measured one."}, "notes": ["Strongest means of largest area. Widths aren't calculated, and a narrow line may stand taller.", "Only a few kinds of bond are examined in naming a mode's motion, so it may also stretch others."], "caution": "Some of these results are doubtful; see the notes after them.", "structure": {"cell": {"a": 4.195, "b": 8.392, "c": 11.87}, "sites": [["In", "2a", 0, 0, 0], ["In", "2a", 0, 0, 0.4955], ["In", "4e", 0.5, 0.2456, 0.2438], ["As", "2b", 0.5, 0, 0.8704], ["P", "2b", 0.5, 0, 0.371], ["P", "4d", 0, 0.2493, 0.6208]], "relaxed_in": "r²SCAN+rVV10", "starting_structure": "a calculated one from the Materials Project"}, "values": {"lines_allowed_by_symmetry": 21, "strongest_line_cm-1": 297, "strongest_line_percent_of_area": 14, "strongest_line_efficiency_1e-9_per_cm_per_sr": 360, "total_efficiency_1e-9_per_cm_per_sr": 2700, "lines": [{"frequency_cm-1": 47, "symmetry": "B1", "area_percent_of_strongest": null, "kinetic_energy_and_motion": "In 71%, As 23%"}, {"frequency_cm-1": 50, "symmetry": "A1", "area_percent_of_strongest": null, "kinetic_energy_and_motion": "In 76%"}, {"frequency_cm-1": 51, "symmetry": "B2", "area_percent_of_strongest": "<1", "kinetic_energy_and_motion": "In 79%"}, {"frequency_cm-1": 52, "symmetry": "A2", "area_percent_of_strongest": "<1", "kinetic_energy_and_motion": "In 83%, P 17%"}, {"frequency_cm-1": 63, "symmetry": "B2", "area_percent_of_strongest": 2, "kinetic_energy_and_motion": "In 83%"}, {"frequency_cm-1": 65, "symmetry": "B1", "area_percent_of_strongest": "<1", "kinetic_energy_and_motion": "In 86%"}, {"frequency_cm-1": 162, "symmetry": "B2", "area_percent_of_strongest": 2, "kinetic_energy_and_motion": "In 96%"}, {"frequency_cm-1": 163, "symmetry": "A1", "area_percent_of_strongest": 62, "kinetic_energy_and_motion": "In 97%"}, {"frequency_cm-1": 177, "symmetry": "A1", "area_percent_of_strongest": 35, "kinetic_energy_and_motion": "In 100%"}, {"frequency_cm-1": 221, "symmetry": "A1", "area_percent_of_strongest": 100, "kinetic_energy_and_motion": "As 74%, In 26%; stretches In–As"}, {"frequency_cm-1": 222, "symmetry": "B2", "area_percent_of_strongest": 95, "kinetic_energy_and_motion": "As 71%, In 29%; stretches In–As"}, {"frequency_cm-1": 225, "symmetry": "B1", "area_percent_of_strongest": 81, "kinetic_energy_and_motion": "As 64%, In 36%; stretches In–As"}, {"frequency_cm-1": 297, "symmetry": "B1", "area_percent_of_strongest": 100, "kinetic_energy_and_motion": "P 80%, In 20%; stretches In–P"}, {"frequency_cm-1": 298, "symmetry": "A1", "area_percent_of_strongest": 78, "kinetic_energy_and_motion": "P 80%, In 19%; stretches In–P"}, {"frequency_cm-1": 299, "symmetry": "B2", "area_percent_of_strongest": 91, "kinetic_energy_and_motion": "P 81%, In 19%; stretches In–P"}, {"frequency_cm-1": 305, "symmetry": "A2", "area_percent_of_strongest": "<1", "kinetic_energy_and_motion": "P 83%, In 17%; stretches In–P"}, {"frequency_cm-1": 310, "symmetry": "B1", "area_percent_of_strongest": 19, "kinetic_energy_and_motion": "P 86%; stretches In–P"}, {"frequency_cm-1": 312, "symmetry": "B2", "area_percent_of_strongest": 22, "kinetic_energy_and_motion": "P 84%, In 15%; stretches In–P"}, {"frequency_cm-1": 314, "symmetry": "A1", "area_percent_of_strongest": 21, "kinetic_energy_and_motion": "P 93%; stretches In–P"}, {"frequency_cm-1": 319, "symmetry": "B2", "area_percent_of_strongest": 10, "kinetic_energy_and_motion": "P 94%; stretches In–P"}, {"frequency_cm-1": 326, "symmetry": "A1", "area_percent_of_strongest": 17, "kinetic_energy_and_motion": "P 98%; stretches In–P"}], "optical_modes_by_where_symmetry_allows_them": {"Raman": "2A2", "Raman and infrared": "7A1 + 5B1 + 7B2"}, "mean_electronic_permittivity": 10.26}, "ground_state": {"method": "r²SCAN+rVV10", "program": "dft", "energy_above_hull_meV_per_atom": 4, "magnetic_order": "none"}, "notes_on_the_results": {"notes": ["Its lines under 50 cm⁻¹ aren't counted among the strongest, in the shares or in the efficiencies. They lie close to the laser's own line, and their areas go nearly as the inverse square of an unsure frequency. As calculated, and in percent of the strongest line above 50 cm⁻¹, those areas are 2 at 47 and 2 at 50 cm⁻¹.", "The line at 221 cm⁻¹ is 100% as strong as the strongest, so a small error could make them change places.", "A spectrum might not resolve the strongest and the lines at 297.6 and 298.6 cm⁻¹. As one line, they would have an efficiency of 979 × 10⁻⁹ per cm and steradian, but only vibrations that symmetry makes equal count as one line here.", "In the vibration at 297 cm⁻¹, with the largest move of an atom taken as 0.1 Å, the first-order changes of length include −0.10 to +0.10 Å for In–P (2.55 to 2.57 Å long, and changing most at 2.57).", "With a least direct gap of only 0.77 eV in r²SCAN+rVV10, the Raman strengths are rough, and in our test a gap of 1.2 eV gave ZnO the wrong strongest line. They grow fast as a gap narrows, so any error in the gap shows in them, and a laser of 2.33 eV that is near the real gap, or above it, gives other strengths, by resonance.", "Polar modes are given at their transverse frequencies, with only the Raman area that is scattered within about 15 cm⁻¹ of those. Their longitudinal and oblique waves scatter at other frequencies, up to 335 cm⁻¹, and are left out of the lines, the total and the shares.", "A separate calculation of its harmonic spectrum, by frozen waves, found no imaginary mode at its own wavevectors.", "The remaining notes are on the crystal's structure and ground state.", "At its size, the gap in r²SCAN+rVV10 is typically 20 to 40% too narrow, by our tests, and can be under half the real one."]}, "run_times": {"this_property": ["r²SCAN+rVV10 finite-difference Γ-point phonons with their ground state (8 atoms, 225 k-points): 3.1 min on 4 vCPUs (AMD EPYC 9R05).", "r²SCAN DFPT permittivity and Born charges with their ground state (8 atoms, 225 k-points, further k-points of its own for the field's response): 65 s on 16 vCPUs (AMD EPYC).", "r²SCAN DFPT Raman tensors and χ⁽²⁾ with their ground state (8 atoms, 96 k-points, 832-point k-mesh for the density and further k-points of its own for the field's response): 10 min on 16 vCPUs (AMD EPYC).", "Together these used 3.2 vCPU-hours."]}}